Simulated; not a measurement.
{"formula": "Zr2Ir", "space_group": "Pnma", "property": "orbital make-up of the electronic states", "method": {"name": "r²SCAN, with Löwdin's projections of the states", "program": "our DFT code", "known_error": "In our tests on 61 crystals, our DFT code and VASP agreed within 0.05 eV on a centre and 1 point on a share nine times in ten, but another choice of orbitals often changes a share by 10 to 60% of itself, and typically moves a centre by 0.1 eV, or by 0.3 for an early metal's d and 0.7 for a metal's p."}, "notes": ["Our DFT code projects the states on free atoms' orbitals, made orthogonal by Löwdin's method, and our own script averages over energy, so counts and shares are approximate.", "A shell's centre is the mean energy of the middle 80% of its filled states, over all its element's atoms, and its marks are the means around their 10% and 90% points. Its count includes its share of the bonds, so a formally empty shell has one too.", "Energies are from the Fermi level, and states are counted down to −12 eV, or −17 for Zr 4d. A shell may have gaps between its marks, so its centre is a mean and needn't be a level. Weight in a distant band can pull a mark far out, and the centre too.", "Densities of states are of both spins, and are converged to about 5%, except beside narrow peaks and in dips. Those at the Fermi level are averaged over about 0.1 eV, so beside a steep edge they take in its tail.", "The rest of the states lies in shells that aren't named, such as most elements' outer s, or in no orbital, as between the atoms. Most metals' empty p shells aren't projected on, so their neighbours' counts and shares take in part of that weight.", "These states are calculated without spin–orbit coupling, which would split Ir 5d."], "values": {"filled_shells": {"Zr 4d": {"electrons_per_atom": 3.0, "centre_eV": -2.32, "lower_mark_eV": -4.4, "upper_mark_eV": -0.4}, "Ir 5d": {"electrons_per_atom": 7.9, "centre_eV": -3.35, "lower_mark_eV": -4.1, "upper_mark_eV": -2.3}}, "states_at_the_fermi_level_per_eV_per_atom": 0.77, "mean_states_per_eV_per_atom_in_ranges_from_the_fermi_level": {"−1.5 to 0 eV": 0.78, "−0.3 to 0 eV": 0.73, "0 to 0.3 eV": 0.67, "0 to 1.5 eV": 1.03}, "shares_at_the_fermi_level_percent": {"Zr 4d": 69, "Ir 5d": 11, "the rest": 20}, "states_at_the_fermi_level_per_eV_per_atom_of_its_element": {"Zr 4d": 0.8, "Ir 5d": 0.26}}, "structure": {"cell": {"a": 6.657, "b": 4.504, "c": 8.216}, "sites": [["Zr", "4c", 0.007, 0.25, 0.1731], ["Zr", "4c", 0.1503, 0.25, 0.5858], ["Ir", "4c", 0.2446, 0.25, 0.9144]], "relaxed_in": "r²SCAN", "starting_structure": "a calculated one from the Open Quantum Materials Database"}, "ground_state": {"method": "r²SCAN", "program": "our DFT code", "energy_above_hull_meV_per_atom": 0, "magnetic_order": "none"}, "notes_on_the_results": {"notes": ["Within 1.5 eV of the Fermi level the density of states, per eV and atom and averaged over about 0.1 eV, is highest (1.51) at +1.30 eV. Within 1.5 eV of the Fermi level it is lowest (0.47) at +0.40 eV."]}, "run_times": {"this_property": ["Our DFT code, r²SCAN single point with density of states (12 atoms, 240 k-points, 1,200-point k-mesh for the density of states): 72 s on 16 vCPUs (Intel Xeon)."]}}